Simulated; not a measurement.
{"formula": "Sb2OF8", "space_group": "P2/c", "property": "band gap", "method": {"name": "HSE06, without phonons or spin–orbit coupling, but for the values that name the coupling", "program": "dft", "known_error": "In our tests on crystals other than halides to which it gave 4 to 6 eV, HSE06 missed 14 measured band gaps by 0.4 eV on average, nearly always too narrow, and 28 edges of absorption by as much, either way."}, "notes": ["The change that spin–orbit coupling makes to the gap is from HSE06 made self-consistent with it."], "caution": "The crystal's structure or ground state is in some doubt; see the notes after the results.", "values": {"band_gap_eV": 4.65, "gap_type": "direct", "valence_top_at": "Γ", "conduction_bottom_at": "Γ", "least_direct_gap_eV": 4.65, "band_gap_with_spin_orbit_eV": 4.66, "least_direct_gap_with_spin_orbit_eV": 4.66}, "structure": {"cell": {"a": 8.007, "b": 4.954, "c": 15.787, "beta": 106.1}, "sites": [["Sb", "4g", 0.0156, 0.0565, 0.154], ["Sb", "4g", 0.4174, 0.2582, 0.625], ["O", "4g", 0.1901, 0.0889, 0.6142], ["F", "2e", 0, 0.7731, 0.25], ["F", "2f", 0.5, 0.9056, 0.25], ["F", "4g", -0.0046, 0.4055, 0.1112], ["F", "4g", 0.1726, 0.0879, 0.928], ["F", "4g", 0.156, 0.185, 0.275], ["F", "4g", 0.3335, 0.4057, 0.5131], ["F", "4g", 0.3447, 0.552, 0.6811], ["F", "4g", 0.3567, 0.3942, 0.8488], ["F", "4g", 0.4914, 0.0682, 0.0892]], "relaxed_in": "r²SCAN+rVV10", "starting_structure": "a calculated one from the Materials Project"}, "ground_state": {"method": "r²SCAN+rVV10", "program": "dft", "energy_above_hull_meV_per_atom": 60, "band_gap_eV": 3.32, "band_gap_with_spin_orbit_eV": 3.33, "magnetic_order": "none"}, "notes_on_the_results": {"notes": ["The remaining notes are on the crystal's structure and ground state.", "The crystal's relaxation moved far from the starting structure."]}, "run_times": {"this_property": ["HSE06 single point with band energies (44 atoms, 8 k-points, bands at 4 k-points): 39 s on 16 vCPUs (AMD EPYC).", "HSE06 single point (44 atoms, 8 k-points): 17 s on 16 vCPUs (Intel Xeon 6975P-C).", "HSE06+SOC single point (44 atoms, 8 k-points): 77 s on 32 vCPUs (AMD EPYC).", "Together these used 56 vCPU-minutes."]}}